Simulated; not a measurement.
{"title": "Selective deposition: Mo(CO)₆ [hexacarbonylmolybdenum] on a layer of the inhibitor iPrOH [isopropanol] on amorphous Al₂O₃ with 7.2 OH per nm²", "layer": {"each_molecule_binds_by": "iPrOH + OH* → C₃H₇O* + H₂O", "molecules_in_the_full_cell": 4, "molecules_per_nm2": 3.6, "note": "The layer is taken as given here, whether or not it would form and last at a process's temperature."}, "notation": "A star marks what is bound to the surface, and an inhibitor's group is written as its formula in square brackets.", "series": [{"series": "Selective deposition: Mo(CO)₆ [hexacarbonylmolybdenum] on a layer of iPrOH [isopropanol] on each surface", "what_changes": "the surface"}, {"series": "Selective deposition: each precursor on a layer of iPrOH [isopropanol] on amorphous Al₂O₃ with 7.2 OH per nm²", "what_changes": "the precursor"}, {"series": "Selective deposition: Mo(CO)₆ [hexacarbonylmolybdenum] on a layer of each inhibitor on amorphous Al₂O₃ with 7.2 OH per nm²", "what_changes": "the inhibitor"}], "method": {"slab": "The slab was cut from a glass that the learned potential PET-MAD-S 1.6 quenched from the melt, and that r²SCAN+rVV10 relaxed to zero stress. Its lower part is held, and carries three split water molecules. That potential placed the water, and annealed the slab, and r²SCAN+rVV10 then chose among several forms. Learned potentials proposed the layer's packing. For this record DFT relaxed all but the 52 held atoms of the slab's 147 (Al₃₆C₁₂H₃₈O₆₁), in a periodic cell of 10.36 by 10.70 Å at 90° (1.11 nm²) that is 32.5 Å high. Those atoms and that height are the full layer's.", "dft": "Plane-wave PAW DFT, with a cutoff of 540 eV (around which the plane waves fade out), the Γ point alone, Gaussian smearing of 0.01 eV and a dipole correction. Each gas is one molecule in a box, at the same cutoff. Structures were converged on r²SCAN+rVV10's own forces, to 0.05 eV/Å, or at worst 0.1, unless a doubt says otherwise, by our optimiser, in which a learned potential only chooses the next point. Each energy is then a single point with a search for lower electronic states, magnetic ones included. The values in HSE06-D3(BJ), optB88-vdW, rev-vdW-DF2 and ωB97M-V are such single points on r²SCAN+rVV10's structures, and not those methods' own minima or saddles.", "search": "The structures were proposed by the potential PET-MAD (PET-MAD-S 1.6, learned from r²SCAN without spin), with D3(BJ) added. For binding, the whole precursor was dropped on the layer from up to 32 starts, and the lowest were briefly annealed with the layer. A reaction's own start counts as bound too, unless the potential's way in to it has a hump that would hinder it. A lower start behind such a hump is noted, or listed as a reaction if it binds by over 1.8 eV. Each search's energies count from the lowest, in DFT, of a few forms of the layer alone, among them any lower one that it had itself made. These reactions were searched, unless a note says otherwise: up to three sorts with the face itself, at the roomiest places that the layer leaves, and the likeliest of a few sorts of attack on the inhibitor. For each, the precursor was lowered into the layer from up to 32 starts, held with its bonds half made, and annealed. The lowest structures were climbed to saddles, or scanned along those bonds. Where the top was low, the precursor was also drawn back out by stages, to look for a higher point on its way in. DFT then converged the best path's top and its products, but didn't follow the path between them. A saddle has a negative curvature in DFT along the reacting bonds, and may have soft unstable motions besides. Where none was reached, the top is a structure that springs held, without the springs' energy, which can lie above or below the true saddle. Where the way in has a top too, the values are for the one whose free energy at 500 K is estimated to be higher, and each rate takes whichever is higher by its own method and temperature. A second learned potential also annealed some of the best structures, and its structure is used where DFT found that clearly lower. A lower pose or path, or another reaction altogether, may exist.", "states": "All of these are r²SCAN+rVV10's, unless a key names another method. An atom's number is its place in the cell, and a bonded neighbour is any atom within about 1.3 times the sum of the covalent radii, which at a saddle can be a mere contact. Energies count from the surface before the step, with any arriving gas far away. A slab's gap and edges are those of the whole thin slab at its k-points, surface states and underside included, so they aren't the material's own. The dipole is the whole cell's, and is positive where its positive end is on top. The room above a site is the mean distance to the inhibitors' nearest heavy atom from points 1.5, 3 and 4.5 Å above it, each counted up to 6 Å. Positions are those of the precursor and the atoms that hold it, with the vacuum along +z.", "rates": "Rates are by transition-state theory, from each named method's energies on r²SCAN+rVV10's structures, with a value for each temperature. The spread is the range of the methods' logarithms. rev-vdW-DF2 and optB88-vdW are close kin, so their agreement shows little. Gases are ideal, with their translation, rigid rotation, symmetry number and spin. Calculated vibrations are r²SCAN+rVV10's harmonic ones, of the whole molecule and of the surface's light atoms that it engages. A small imaginary one counts as real, and any under 50 cm⁻¹ is raised to that. Estimated vibrations come from a rule of ours, which turns a gas's rigid motions into soft vibrations and is fitted to calculated ones, so their prefactors are only typical ones. On 919 calculated states, most of them outside that fit, it misses the free energy's thermal part by 12% on average (about 13-fold in a rate at 280 °C), and by far more with bulky ligands, so it's shifted to match a like calculated state where there is one. For a bulky precursor that is bonded or reacting on an insulator's layer, that shift instead comes from fits of ours to how tightly its structure is held, made on about 4,000 calculated states. With each face left out in turn, they miss those states' thermal part by 5% on average (about threefold in a rate at 250 °C). They're less sure in the most crowded states, and at a top that is no saddle. Every site is taken to cover 0.2 nm², to match the calculated one, to ignore its neighbours and to trap each molecule that strikes it while it's empty. Desorption follows from that by detailed balance. “At once” marks a constant over kT/h, about 10¹³ s⁻¹, where this theory fails and no spread is given. A reaction's rate is how fast an unreacted site is converted for good, if that were its only reaction. A product can fall back until its by-product leaves, or until a further step uses it up, which is assumed to take a second. Only the time that a site spends unreacted is counted, so a rate can exceed that step's. The rate includes the wait for a molecule, so it can't exceed the collisions, and methods that all reach that limit may still differ on the barrier. Tunnelling, other conformers and a weakly bound molecule's free gliding are left out, so the spread isn't the whole error. These are single steps on an ideal face, and not rates of growth."}, "known_errors": ["A second check judged r²SCAN+rVV10's mean errors by pass marks that we fixed beforehand. Its measurements are mostly of small molecules, and its desorptions mostly of weakly bound ones, near 200 K. The 55 free-energy barriers to desorption from metals were 22% off, mostly too high, which passes, but is no better than guessing one value for all (rev-vdW-DF2 was 30% off, mostly too low, and misses). Without Au and Ag r²SCAN+rVV10's error is 32%, which would miss. The 31 on bare oxides and graphite were 18% off, which passes (rev-vdW-DF2 was 29% off, and misses). The 20 prefactors of desorption were 1.5 decades off, mostly too high, which only just passes, but is no better than guessing one value for all. The 16 free-energy barriers to a first reaction on metals were 26% off, mostly too low, which misses (rev-vdW-DF2 was 26% off, mostly too low, and misses). The 14 free-energy barriers to a layer's decomposition on metals were 51% off, mostly too high, which misses, and is no better than guessing one value for all (rev-vdW-DF2 was 50% off, and misses). The worst was four times too high, in a perfect layer that left its fragments no free site, and 3 more layers gave no value. The 10 chances that a precursor reacts at a collision were 4.2 decades off, too high in 8, which misses, and is no better than guessing one value for all (rev-vdW-DF2 was 4.0 decades off, too high in 8, and misses). About half of those references are our estimates from the dose that saturates a face, whereas the calculation is for its best site. The 12 chances that H₂ or CH₄ reacts at a collision with a metal were 1.6 decades off, too high in 12, which passes (rev-vdW-DF2 was 1.0 decades off, too high in 10, and passes). The 43 full layers' densities were 27% off, which misses. On metals the outcome was right for 42 of 43 molecules that react on heating, and 18 of 27 that leave whole, which misses. Another 5 of its slowest cases hadn't ended. No rate was checked for a precursor of Mo, Ru or Hf, on a native oxide, or for any precursor on a layer.", "The layer is one packing in a small periodic cell, on an ideal slab, and a missing molecule repeats in every cell. A real layer has a range of gaps, and boundaries and dirt, and can spread aside to make room. A co-reactant can also change it, as by hydrolysing a silane's remaining ligands. So these numbers don't say whether a real film grows. No barrier in a layer has been checked against a measurement.", "Forty cases on layers were searched again, from another seed and with twice the effort. In r²SCAN+rVV10, 76 bound states moved by 0.06 eV on average (5% of the binding), and three were lower by 0.2 to 0.9 eV. 126 reactions' tops moved by 0.15 eV (13% of their mean distance from the gas's level): 12 were lower by 0.2 to 1.3 eV, and 14 higher by 0.2 to 1.0. Both searches share their potentials and their rules for sites, and can miss the same path.", "Outside the rates, energies are electronic ones, extrapolated to no smearing, with no zero-point, thermal or entropy terms and no spin–orbit coupling. They hold for this slab and coverage, and the slab's size wasn't varied for this case.", "These are calculated steps on ideal slabs, and no forecast of whether or where a film grows, even where the methods agree. A rule that we built on such steps called 22 of 50 published cases of selective deposition rightly (44%), where always saying “no selectivity” gets 25.", "The Al₂O₃ slab isn't in its lowest form. The values here count from the slab as it was prepared, unless they say otherwise."], "doubts": ["This is one patch of 1.1 nm² of one glass, whose sites differ from each other and from other patches'."], "on_the_layer_with_one_molecule_missing": {"the_layer_alone": {"room_above_the_roomiest_site_Å": 4.0, "gap_eV": {"r²SCAN+rVV10": 3.94, "HSE06-D3(BJ)": 4.96}, "band_edges_from_the_vacuum_eV": {"r²SCAN+rVV10": {"highest_filled": -5.93, "lowest_empty": -1.99}, "HSE06-D3(BJ)": {"highest_filled": -6.73, "lowest_empty": -1.77}}, "dipole_e_Å": -0.16}, "binding": {"value": {"quantity": "adsorption energy of the whole precursor, which is negative where it binds", "eV": {"r²SCAN+rVV10": -0.7, "HSE06-D3(BJ)": -0.69, "optB88-vdW": -0.84, "rev-vdW-DF2": -0.49, "ωB97M-V": -0.77}, "agreement": "The slab's 5 methods with dispersion agree on the sign, and span 0.35 eV, or 50% of r²SCAN+rVV10's value."}, "held_by": "hydrogen bonding of its O to the face's H", "shortest_distances_Å": {"its O to the face's H": 2.11}, "height_of_its_Mo_above_the_undisturbed_layer's_highest_heavy_atom_Å": 0.9, "bader_charge_of_the_bound_molecule_e": -0.04}, "reactions": [{"sort": "loss of its CO to the gas", "equation": "Mo(CO)₆ → Mo(CO)₅* + CO", "outcome": "DFT converged a saddle, which in the learned potential leads from the whole precursor to the products. On the way in between the inhibitors, the potential found no hump that lay above both its own top of the reaction and a level 1.1 eV under the gas.", "values": [{"quantity": "energy of the saddle, from the layer and the gas apart", "eV": {"r²SCAN+rVV10": 0.95, "HSE06-D3(BJ)": 0.92, "optB88-vdW": 0.79, "rev-vdW-DF2": 1.17, "ωB97M-V": 0.84}, "agreement": "The slab's 5 methods with dispersion agree on the sign, and span 0.38 eV, or 40% of r²SCAN+rVV10's value."}, {"quantity": "barrier, from the bound precursor to the saddle", "eV": {"r²SCAN+rVV10": 1.65, "HSE06-D3(BJ)": 1.61, "optB88-vdW": 1.63, "rev-vdW-DF2": 1.66, "ωB97M-V": 1.61}, "agreement": "The slab's 5 methods with dispersion span 0.05 eV, or 3% of r²SCAN+rVV10's value."}, {"quantity": "reaction energy with all the products on the surface, from the layer and the gas apart", "eV": {"r²SCAN+rVV10": 0.58, "HSE06-D3(BJ)": 0.49, "optB88-vdW": 0.45, "rev-vdW-DF2": 0.8, "ωB97M-V": 0.42}, "agreement": "The slab's 5 methods with dispersion agree on the sign, and span 0.38 eV, or 66% of r²SCAN+rVV10's value."}, {"quantity": "reaction energy with its last product in the gas, from the layer and the gas apart", "eV": {"r²SCAN+rVV10": 0.67, "HSE06-D3(BJ)": 0.57, "optB88-vdW": 0.56, "rev-vdW-DF2": 0.85, "ωB97M-V": 0.52}, "agreement": "The slab's 5 methods with dispersion agree on the sign, and span 0.33 eV, or 49% of r²SCAN+rVV10's value."}], "states": [{"state": "the reaction's top", "energy_eV": 0.95, "lengths_Å": {"Mo139–O101": 2.85, "Mo139–C144": 2.98}, "height_of_its_Mo_above_the_undisturbed_layer's_highest_heavy_atom_Å": 0.6, "bonded_neighbours_Å": {"O101": "H102 0.97, Al84 1.76", "C144": "O145 1.13"}, "bader_charges_e": {"O101": -1.41, "Mo139": 1.43, "C144": 1.15}, "gap_eV": {"r²SCAN+rVV10": 2.53, "HSE06-D3(BJ)": 3.26}, "dipole_e_Å": -0.8}, {"state": "the products on the surface", "energy_eV": 0.58, "lengths_Å": {"Mo139–O101": 2.39, "Mo139–C144": 4.97}, "height_of_its_Mo_above_the_undisturbed_layer's_highest_heavy_atom_Å": 0.2, "bonded_neighbours_Å": {"O101": "H102 0.97, Al84 1.78, Mo139 2.39", "C144": "O145 1.13"}, "bader_charges_e": {"O101": -1.41, "Mo139": 1.45, "C144": 1.22}, "gap_eV": {"r²SCAN+rVV10": 2.73, "HSE06-D3(BJ)": 3.46}, "dipole_e_Å": -0.87}, {"state": "the surface without what leaves", "energy_eV": 0.67, "lengths_Å": {"Mo139–O101": 2.38}, "height_of_its_Mo_above_the_undisturbed_layer's_highest_heavy_atom_Å": 0.1, "bonded_neighbours_Å": {"O101": "H102 0.97, Al84 1.77, Mo139 2.38"}, "bader_charges_e": {"O101": -1.42, "Mo139": 1.45}, "gap_eV": {"r²SCAN+rVV10": 2.75, "HSE06-D3(BJ)": 3.47}, "dipole_e_Å": -0.83}]}, {"sort": "an attack at a lone pair of the inhibitor's O", "equation": "[C₃H₇O]* + Mo(CO)₆ → [C₃H₇O]Mo(CO)₅* + CO", "outcome": "DFT converged a saddle, which in the learned potential leads from the whole precursor to the products. On the way in between the inhibitors, the potential found no hump that lay above both its own top of the reaction and a level 1.1 eV under the gas.", "doubts": ["Its by-product was started where a simple model of dispersion holds it well, so it may bind more strongly elsewhere on the surface."], "values": [{"quantity": "energy of the saddle, from the layer and the gas apart", "eV": {"r²SCAN+rVV10": 0.7, "HSE06-D3(BJ)": 0.71, "optB88-vdW": 0.53, "rev-vdW-DF2": 0.9, "ωB97M-V": 0.54}, "agreement": "The slab's 5 methods with dispersion agree on the sign, and span 0.37 eV, or 53% of r²SCAN+rVV10's value."}, {"quantity": "barrier, from the bound precursor to the saddle", "eV": {"r²SCAN+rVV10": 1.4, "HSE06-D3(BJ)": 1.4, "optB88-vdW": 1.37, "rev-vdW-DF2": 1.4, "ωB97M-V": 1.32}, "agreement": "The slab's 5 methods with dispersion span 0.08 eV, or 6% of r²SCAN+rVV10's value."}, {"quantity": "reaction energy with all the products on the surface, from the layer and the gas apart", "eV": {"r²SCAN+rVV10": 0.22, "HSE06-D3(BJ)": 0.21, "optB88-vdW": 0.07, "rev-vdW-DF2": 0.43, "ωB97M-V": 0.02}, "agreement": "The slab's 5 methods with dispersion agree on the sign, and span 0.41 eV, or 186% of r²SCAN+rVV10's value."}, {"quantity": "reaction energy with its last product in the gas, from the layer and the gas apart", "eV": {"r²SCAN+rVV10": 0.33, "HSE06-D3(BJ)": 0.34, "optB88-vdW": 0.23, "rev-vdW-DF2": 0.54, "ωB97M-V": 0.14}, "agreement": "The slab's 5 methods with dispersion agree on the sign, and span 0.40 eV, or 121% of r²SCAN+rVV10's value."}], "states": [{"state": "the reaction's top", "energy_eV": 0.7, "lengths_Å": {"Mo139–O120": 2.99, "Mo139–C140": 3.17}, "height_of_its_Mo_above_the_undisturbed_layer's_highest_heavy_atom_Å": 0.3, "bonded_neighbours_Å": {"O120": "C118 1.43, Al75 1.77", "C140": "O141 1.13"}, "bader_charges_e": {"O120": -1.36, "Mo139": 1.45, "C140": 1.17}, "gap_eV": {"r²SCAN+rVV10": 2.57, "HSE06-D3(BJ)": 3.31}, "dipole_e_Å": -0.27}, {"state": "the products on the surface", "energy_eV": 0.22, "lengths_Å": {"Mo139–O120": 2.36, "Mo139–C140": 5.6}, "height_of_its_Mo_above_the_undisturbed_layer's_highest_heavy_atom_Å": 0.1, "bonded_neighbours_Å": {"O120": "C118 1.45, Al75 1.78, Mo139 2.36", "C140": "O141 1.13"}, "bader_charges_e": {"O120": -1.36, "Mo139": 1.49, "C140": 1.22}, "gap_eV": {"r²SCAN+rVV10": 2.84, "HSE06-D3(BJ)": 3.59}, "dipole_e_Å": -0.45}, {"state": "the surface without what leaves", "energy_eV": 0.33, "lengths_Å": {"Mo139–O120": 2.36}, "height_of_its_Mo_above_the_undisturbed_layer's_highest_heavy_atom_Å": 0.1, "bonded_neighbours_Å": {"O120": "C118 1.45, Al75 1.79, Mo139 2.36"}, "bader_charges_e": {"O120": -1.36, "Mo139": 1.5}, "gap_eV": {"r²SCAN+rVV10": 2.84, "HSE06-D3(BJ)": 3.59}, "dipole_e_Å": -0.46}]}], "rates": {"celsius": [150, 250, 350], "gas_pressure_Pa": 10, "log10_collisions_with_a_site_per_second": [4.2, 4.2, 4.1], "the_whole_molecule": {"vibrations": "estimated", "entropy_of_adsorption_J_per_mol_K_at_250_C_and_1_bar": -162, "desorption": {"log10_prefactor_per_second_at_250_C": 16.4, "arrhenius_activation_energy_eV_at_250_C": {"r²SCAN+rVV10": 0.58, "rev-vdW-DF2": 0.38, "optB88-vdW": 0.72, "HSE06-D3(BJ)": 0.58, "ωB97M-V": 0.66}, "log10_rate_constant_per_second": {"r²SCAN+rVV10": [9.4, 10.8, 11.7], "rev-vdW-DF2": [11.9, 12.7, "at once"], "optB88-vdW": [7.8, 9.4, 10.6], "HSE06-D3(BJ)": [9.5, 10.9, 11.7], "ωB97M-V": [8.5, 10.1, 11.1], "spread": [4.1, 3.3, null]}}, "log10_share_of_sites_taken_if_it_did_not_react": {"r²SCAN+rVV10": [-5.3, -6.7, -7.6], "rev-vdW-DF2": [-7.7, -8.6, -9.2], "optB88-vdW": [-3.6, -5.3, -6.4], "HSE06-D3(BJ)": [-5.3, -6.7, -7.6], "ωB97M-V": [-4.3, -5.9, -7.0], "spread": [4.1, 3.3, 2.8]}}, "reactions": [{"equation": "Mo(CO)₆ → Mo(CO)₅* + CO", "vibrations": "calculated and estimated", "over_its_transition_state_from_the_bound_molecule": {"log10_prefactor_per_second_at_250_C": 12.5, "log10_rate_constant_per_second": {"r²SCAN+rVV10": [-7.0, -3.2, -0.7], "rev-vdW-DF2": [-7.1, -3.4, -0.8], "optB88-vdW": [-6.7, -3.0, -0.5], "HSE06-D3(BJ)": [-6.5, -2.9, -0.4], "ωB97M-V": [-6.5, -2.9, -0.4], "spread": [0.6, 0.5, 0.4]}}, "log10_rate_per_site_per_second_if_it_were_the_only_reaction": {"r²SCAN+rVV10": [-12.2, -9.9, -8.3], "rev-vdW-DF2": [-14.8, -12.0, -10.0], "optB88-vdW": [-10.3, -8.3, -7.0], "HSE06-D3(BJ)": [-11.8, -9.6, -8.0], "ωB97M-V": [-10.9, -8.8, -7.4], "spread": [4.5, 3.7, 3.0]}}, {"equation": "[C₃H₇O]* + Mo(CO)₆ → [C₃H₇O]Mo(CO)₅* + CO, where the inhibitor's group is in square brackets", "vibrations": "calculated and estimated", "over_its_transition_state_from_the_bound_molecule": {"log10_prefactor_per_second_at_250_C": 12.4, "arrhenius_activation_energy_eV_at_250_C": {"r²SCAN+rVV10": 1.38, "rev-vdW-DF2": 1.38, "optB88-vdW": 1.35, "HSE06-D3(BJ)": 1.38, "ωB97M-V": 1.3}, "log10_rate_constant_per_second": {"r²SCAN+rVV10": [-4.1, -0.9, 1.2], "rev-vdW-DF2": [-4.1, -0.9, 1.2], "optB88-vdW": [-3.7, -0.6, 1.4], "HSE06-D3(BJ)": [-4.0, -0.9, 1.2], "ωB97M-V": [-3.1, -0.1, 1.9], "spread": [1.0, 0.8, 0.7]}}, "log10_reverse_rate_constant_per_second": {"r²SCAN+rVV10": [6.9, 8.0, 8.8], "rev-vdW-DF2": [7.2, 8.2, 8.9], "optB88-vdW": [7.2, 8.2, 8.9], "HSE06-D3(BJ)": [6.9, 8.0, 8.7], "ωB97M-V": [6.5, 7.7, 8.5], "spread": [0.7, 0.5, 0.4]}, "desorption_of_its_by_product": "at once", "log10_chance_that_a_colliding_molecule_reacts_before_it_leaves": {"r²SCAN+rVV10": [-13.5, -11.7, -10.5], "rev-vdW-DF2": [-15.9, -13.7, -12.1], "optB88-vdW": [-11.5, -10.1, -9.1], "HSE06-D3(BJ)": [-13.6, -11.8, -10.5], "ωB97M-V": [-11.6, -10.2, -9.2], "spread": [4.4, 3.6, 3.0]}, "log10_rate_per_site_per_second_if_it_were_the_only_reaction": {"r²SCAN+rVV10": [-9.3, -7.6, -6.4], "rev-vdW-DF2": [-11.7, -9.5, -8.0], "optB88-vdW": [-7.3, -5.9, -5.0], "HSE06-D3(BJ)": [-9.4, -7.6, -6.4], "ωB97M-V": [-7.4, -6.0, -5.1], "spread": [4.4, 3.6, 3.0]}}]}}, "run_times": ["annealing of the layer with the learned potential PET-MAD and D3(BJ), 2 runs (138 to 147 atoms): 404 to 407 s each on 16 vCPUs (AMD EPYC, Intel Xeon).", "search for the precursor's poses on the layer with the learned potential PET-MAD and D3(BJ), 2 runs (151 to 160 atoms): 818 to 1,283 s each on 16 vCPUs (AMD EPYC).", "search for the precursor's reaction in the layer with the learned potential PET-MAD and D3(BJ), 4 runs (151 to 160 atoms): 1,984 to 4,057 s each on 16 vCPUs (AMD EPYC).", "r²SCAN+rVV10 relaxation of a molecule in the DFT code, with the learned potential PET-MAD choosing the steps, 2 runs (2 to 13 atoms): 14 to 85 s each on 8 vCPUs (AMD EPYC).", "r²SCAN+rVV10 single point of a molecule in the DFT code, with a search for lower electronic states, 2 runs (2 to 13 atoms): 18 to 46 s each on 8 vCPUs (AMD EPYC).", "r²SCAN+rVV10 relaxation, with the learned potential PET-MAD choosing the steps, 23 runs (138 to 160 atoms): 20 to 290 s each on 16 vCPUs (AMD EPYC, Intel Xeon).", "anneals by molecular dynamics, and relaxations with a learned potential, and not DFT, 5 runs (151 to 160 atoms): 155 to 287 s each on one shared H100.", "r²SCAN+rVV10 single point, with a search for lower electronic states, 16 runs (138 to 160 atoms): 48 to 221 s each on 16 vCPUs (AMD EPYC, Intel Xeon).", "r²SCAN+rVV10 held relaxation, with the learned potential PET-MAD choosing the steps (160 atoms): 103 s on 16 vCPUs (AMD EPYC).", "r²SCAN+rVV10 search for a saddle in the DFT code, with the learned potential PET-MAD choosing the steps, 4 runs (151 to 160 atoms): 86 to 304 s each on 16 vCPUs (AMD EPYC, Intel Xeon).", "rev-vdW-DF2 single point, with a search for lower electronic states, 4 runs (138 to 160 atoms): 43 to 165 s each on 16 vCPUs (AMD EPYC, Intel Xeon).", "optB88-vdW single point, with a search for lower electronic states, 4 runs (138 to 160 atoms): 34 to 161 s each on 16 vCPUs (AMD EPYC).", "HSE06-D3(BJ) single point, with a search for lower electronic states, 4 runs (138 to 160 atoms): 121 to 183 s each on 16 vCPUs (AMD EPYC).", "ωB97M-V single point, with a search for lower electronic states, 4 runs (138 to 160 atoms): 509 to 605 s each on 16 vCPUs (AMD EPYC).", "rev-vdW-DF2 single point of a molecule in the DFT code, with a search for lower electronic states, 2 runs (2 to 13 atoms): 12 to 25 s each on 8 vCPUs (AMD EPYC).", "optB88-vdW single point of a molecule in the DFT code, with a search for lower electronic states, 2 runs (2 to 13 atoms): 10 to 25 s each on 8 vCPUs (AMD EPYC).", "HSE06-D3(BJ) single point of a molecule in the DFT code, with a search for lower electronic states (13 atoms): 9 s on one H200.", "ωB97M-V single point of a molecule in the DFT code, with a search for lower electronic states (13 atoms): 17 s on one H200.", "HSE06-D3(BJ) single point of a molecule in the DFT code, with a search for lower electronic states (2 atoms): 11 s on 8 vCPUs (AMD EPYC).", "ωB97M-V single point of a molecule in the DFT code, with a search for lower electronic states (2 atoms): 28 s on 8 vCPUs (AMD EPYC).", "rev-vdW-DF2 single points on 5 structures in the DFT code, with a search for lower electronic states (160 atoms): 312 s on 16 vCPUs (AMD EPYC).", "optB88-vdW single points on 5 structures in the DFT code, with a search for lower electronic states (160 atoms): 673 s on 16 vCPUs (Intel Xeon).", "HSE06-D3(BJ) single points on 5 structures in the DFT code, with a search for lower electronic states (160 atoms): 1,667 s on 16 vCPUs (Intel Xeon).", "ωB97M-V single points on 5 structures in the DFT code, with a search for lower electronic states (160 atoms): 11,897 s on 16 vCPUs (Intel Xeon).", "rev-vdW-DF2 single points on 7 structures in the DFT code, with a search for lower electronic states (151 atoms): 330 s on 16 vCPUs (AMD EPYC).", "optB88-vdW single points on 7 structures in the DFT code, with a search for lower electronic states (151 atoms): 475 s on 16 vCPUs (Intel Xeon).", "HSE06-D3(BJ) single points on 7 structures in the DFT code, with a search for lower electronic states (151 atoms): 1,265 s on 16 vCPUs (AMD EPYC).", "ωB97M-V single points on 7 structures in the DFT code, with a search for lower electronic states (151 atoms): 15,468 s on 16 vCPUs (Intel Xeon).", "r²SCAN+rVV10 force constants by finite differences in the DFT code, 2 runs (151 atoms): 584 to 643 s each on 16 vCPUs (AMD EPYC).", "r²SCAN+rVV10 force constants by finite differences in the DFT code (13 atoms): 432 s on 8 vCPUs (AMD EPYC)."]}